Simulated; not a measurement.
{"material": "amorphous Si₉₅B₅ oxynitride with 17% N", "family": "silicate glasses and oxynitrides", "design": {"base": "Si", "second": "B", "second_percent": 5, "third": null, "third_percent": 0, "fourth": null, "fourth_percent": 0, "nitrogen": 17}, "nominal_atomic_percent": {"B": 1.77, "N": 10.97, "O": 53.57, "Si": 33.68}, "method": "One cell of this glass, which learned potentials quenched from the melt and DFT then relaxed. One cell's values scatter about the glass's. Springs kept the hot anions from pairing. So fast a quench leaves more disorder than a real glass has, and the composition may really crystallise or unmix. VASP then calculated the cells in r²SCAN+rVV10 at one k-point, without spin. A cell counts as relaxed if no force is over 0.15 eV/Å. A learned potential proposes how the ions follow a strain or a field, and directions in which it slides are pinned. That can leave one cell's modulus a fifth too high. The moduli are Voigt's averages, an upper bound. Neighbours are counted within 1.32 times the cation's usual distance to its three nearest anions, and their means are over the cations. The mean bond length averages each kind of bond's median. The formation energy is from the elements' crystals and molecules, whose runs had their own cutoff and k-meshes, with no correction. The electrons' responses are plain r²SCAN's. The spectrum is of independent electrons on a finer mesh, with the empty bands raised by HSE06's shift. Tauc's line is fitted where α is 30,000 to 200,000 per cm, and no gap is given where it ends well below the cells' lowest transitions. The index is at 633 nm, from ε∞ in a finite field, with that spectrum's dispersion.", "check_against_measurements": {"summary": "Against measurements on dense films and bulk glasses of oxides and oxynitrides, this method's mean error, and its root-mean-square error in a change, were: density 1% low and 5% (45 cases); Young's modulus 18% low and 21% (29 cases); index 1% high and 3% (34 cases); dielectric constant κ 3% low and 37% (76 cases); Tauc gap 13% low and 23% (31 cases, and 1 with no value). Over amorphous materials of all sorts, they were 1% high and 2% for 50 bond lengths, and 1% high and 13% for 53 coordination numbers. No formation energy or thermal conductivity was compared.", "properties": {"density": {"bar": "met", "least_change_taken_as_resolved": "12%"}, "Young's modulus": {"bar": "missed, with an error in a change of 21% (23% among films), against a bar of 11% and 64% for predicting no change", "least_change_taken_as_resolved": "26%"}, "refractive index": {"bar": "missed, with an error in a change of 4.1% among films, against a bar of 3.5% and 19% for predicting no change", "least_change_taken_as_resolved": "7%"}, "dielectric constant κ": {"bar": "missed, with an error in a change of 37% (45% among films), against a bar of 15% and 90% for predicting no change", "least_change_taken_as_resolved": "57%"}, "Tauc gap": {"bar": "missed, with an error in a change of 23%, against a bar of 9% and 39% for predicting no change", "least_change_taken_as_resolved": "26%"}, "mean bond length": {"bar": "missed, with an error in a change of 2.7% among films, against a bar of 2% and 22% for predicting no change", "least_change_taken_as_resolved": "4%"}, "mean coordination number": {"bar": "missed, with an error in a change of 13% (15% among films), against a bar of 10% and 69% for predicting no change", "least_change_taken_as_resolved": "17%"}}}, "atoms_in_the_cell": {"B": 2, "N": 12, "O": 55, "Si": 35}, "density_g_per_cm3": 2.39, "youngs_modulus_gpa": 83.489, "mean_coordination": 3.973, "mean_bond_length_angstrom": 1.641, "formation_energy_ev_per_atom": -2.49, "bulk_modulus_gpa": 52.568, "shear_modulus_gpa": 33.793, "failures": [], "structure_from_the_learned_potential": {"cubic_cell_side_angstrom": 11.269, "positions_angstrom": {"B": [[5.641, 7.722, 8.42], [6.322, 8.523, 2.325]], "N": [[2.779, 2.384, 8.458], [1.637, 11.004, 8.869], [7.505, 1.781, 5.945], [9.097, 2.771, 10.419], [5.846, 4.276, 6.223], [4.128, 11.254, 9.161], [5.897, 8.758, 7.394], [3.41, 3.019, 5.634], [3.8, 6.952, 2.779], [10.867, 7.536, 1.516], [5.303, 1.753, 7.159], [10.703, 10.037, 2.068]], "O": [[4.497, 4.459, 3.55], [1.215, 3.473, 3.9], [2.853, 5.299, 5.303], [4.763, 5.2, 1.025], [2.519, 7.032, 0.328], [10.307, 8.355, 9.342], [8.621, 9.2, 3.068], [9.919, 6.087, 8.133], [5.734, 1.525, 4.026], [2.414, 1.221, 10.992], [4.282, 8.624, 4.963], [7.362, 3.393, 8.313], [3.388, 9.774, 7.025], [9.852, 5.141, 5.74], [10.989, 1.447, 8.58], [7.973, 9.165, 9.109], [5.193, 6.291, 5.246], [5.964, 9.844, 2.495], [6.3, 7.725, 3.443], [9.898, 4.67, 1.282], [0.819, 3.872, 6.398], [4.102, 8.903, 0.619], [5.556, 10.742, 5.66], [10.094, 10.776, 9.83], [1.015, 9.08, 11.128], [6.213, 3.313, 1.994], [10.022, 7.803, 6.28], [7.739, 6.414, 6.503], [6.128, 10.289, 11.173], [6.8, 11.168, 8.086], [2.829, 8.56, 9.294], [9.129, 0.396, 4.032], [10.832, 10.249, 7.359], [0.921, 6.741, 9.578], [6.97, 0.857, 1.764], [10.05, 2.54, 5.358], [4.374, 2.768, 0.227], [8.383, 9.782, 6.533], [2.325, 4.668, 1.942], [4.41, 0.411, 1.384], [6.378, 7.963, 1.073], [6.644, 4.024, 10.783], [5.563, 6.427, 7.963], [5.559, 7.984, 9.757], [9.937, 3.542, 7.816], [10.565, 9.814, 4.85], [0.234, 2.849, 1.409], [6.369, 1.645, 9.844], [8.11, 2.629, 3.494], [2.613, 2.09, 2.168], [9.758, 6.164, 10.644], [8.848, 9.129, 0.28], [2.003, 8.874, 2.234], [0.079, 3.599, 10.213], [8.565, 6.981, 1.716]], "Si": [[4.848, 7.428, 4.055], [5.563, 8.747, 11.183], [1.801, 7.859, 10.377], [3.459, 1.604, 0.889], [5.602, 0.722, 8.745], [1.953, 3.916, 5.272], [10.483, 3.76, 6.323], [9.826, 6.274, 1.007], [10.35, 2.797, 9.18], [4.365, 4.516, 5.171], [3.786, 5.289, 2.319], [7.323, 9.69, 7.745], [1.526, 3.282, 2.311], [6.754, 2.076, 2.817], [4.771, 9.439, 6.259], [8.777, 1.806, 4.723], [9.967, 9.422, 6.276], [2.674, 1.023, 9.411], [7.443, 2.921, 9.908], [11.21, 11.115, 8.679], [10.573, 6.784, 9.422], [6.02, 0.991, 5.539], [9.358, 8.512, 1.744], [9.826, 10.273, 3.475], [3.134, 7.963, 1.535], [9.295, 9.385, 10.048], [5.873, 11.004, 1.358], [10.426, 3.484, 0.313], [2.993, 10.013, 8.586], [6.215, 5.923, 6.548], [3.67, 2.385, 7.137], [9.377, 6.391, 6.653], [6.661, 2.941, 6.941], [0.557, 8.956, 1.464], [5.512, 3.831, 0.648]]}}, "structure_relaxed_by_dft": {"cubic_cell_side_angstrom": 11.256, "positions_angstrom": {"B": [[5.628, 7.714, 8.411], [6.334, 8.529, 2.336]], "N": [[2.764, 2.375, 8.458], [1.635, 10.981, 8.872], [7.494, 1.767, 5.944], [9.096, 2.769, 10.412], [5.832, 4.266, 6.221], [4.123, 11.235, 9.156], [5.889, 8.747, 7.377], [3.403, 3.011, 5.633], [3.796, 6.941, 2.778], [10.843, 7.519, 1.538], [5.292, 1.751, 7.16], [10.695, 10.036, 2.061]], "O": [[4.489, 4.438, 3.535], [1.207, 3.466, 3.906], [2.854, 5.297, 5.298], [4.745, 5.2, 1.01], [2.534, 7.014, 0.33], [10.298, 8.339, 9.334], [8.607, 9.184, 3.062], [9.913, 6.076, 8.113], [5.728, 1.538, 4.019], [2.406, 1.208, 10.995], [4.266, 8.617, 4.949], [7.356, 3.393, 8.304], [3.382, 9.756, 7.022], [9.838, 5.126, 5.724], [10.986, 1.445, 8.57], [7.964, 9.14, 9.085], [5.188, 6.277, 5.235], [5.981, 9.854, 2.5], [6.298, 7.731, 3.456], [9.89, 4.652, 1.289], [0.821, 3.873, 6.406], [4.102, 8.903, 0.622], [5.532, 10.738, 5.652], [10.069, 10.765, 9.81], [1.011, 9.045, 11.113], [6.213, 3.321, 1.974], [10.005, 7.795, 6.253], [7.727, 6.406, 6.505], [6.133, 10.291, 11.158], [6.802, 11.158, 8.082], [2.826, 8.53, 9.276], [9.094, 0.402, 4.006], [10.821, 10.228, 7.351], [0.922, 6.713, 9.568], [6.984, 0.878, 1.757], [10.048, 2.521, 5.359], [4.369, 2.765, 0.216], [8.368, 9.783, 6.508], [2.311, 4.67, 1.942], [4.419, 0.421, 1.392], [6.375, 7.966, 1.081], [6.635, 4.036, 10.757], [5.538, 6.417, 7.952], [5.55, 7.988, 9.746], [9.916, 3.532, 7.807], [10.545, 9.821, 4.833], [0.239, 2.836, 1.407], [6.366, 1.649, 9.838], [8.1, 2.653, 3.504], [2.624, 2.096, 2.182], [9.75, 6.144, 10.631], [8.833, 9.118, 0.278], [2.0, 8.862, 2.232], [0.09, 3.609, 10.201], [8.539, 6.959, 1.699]], "Si": [[4.842, 7.419, 4.052], [5.564, 8.746, 11.171], [1.808, 7.829, 10.363], [3.456, 1.605, 0.894], [5.599, 0.716, 8.747], [1.952, 3.915, 5.274], [10.473, 3.751, 6.317], [9.812, 6.253, 1.011], [10.348, 2.793, 9.169], [4.364, 4.507, 5.161], [3.779, 5.282, 2.315], [7.309, 9.678, 7.725], [1.523, 3.277, 2.317], [6.75, 2.095, 2.814], [4.758, 9.426, 6.248], [8.764, 1.805, 4.722], [9.953, 9.415, 6.259], [2.67, 1.016, 9.41], [7.44, 2.922, 9.898], [11.202, 11.097, 8.671], [10.563, 6.766, 9.407], [6.001, 0.995, 5.534], [9.338, 8.486, 1.74], [9.807, 10.272, 3.455], [3.138, 7.956, 1.537], [9.278, 9.371, 10.031], [5.884, 11.008, 1.359], [10.414, 3.47, 0.312], [2.99, 9.992, 8.583], [6.201, 5.911, 6.543], [3.659, 2.398, 7.142], [9.364, 6.382, 6.633], [6.652, 2.933, 6.937], [0.55, 8.94, 1.467], [5.503, 3.838, 0.631]]}}, "run_times": ["melt and quench on the learned potential PET-MAD-S 1.6 (with VASP's single points, to correct its pressure), 6 runs (96 to 104 atoms): 3,048 to 7,976 s each on 4 vCPUs (AMD EPYC).", "r²SCAN+rVV10 relaxation in VASP, 6 runs (96 to 104 atoms): 260 to 752 s each on 16 vCPUs (AMD EPYC).", "r²SCAN response to a field in VASP, 4 runs (96 to 101 atoms): 819 to 2,122 s each on 16 vCPUs (AMD EPYC, Intel Xeon).", "r²SCAN response to a field in VASP (again, by damped steps, as the Born charges had missed their sum rule), 2 runs (99 to 101 atoms): 866 to 2,193 s each on 16 vCPUs (AMD EPYC, Intel Xeon).", "r²SCAN+rVV10 force constants in VASP, 4 runs (96 to 101 atoms): 251 to 729 s each on 16 vCPUs (AMD EPYC).", "r²SCAN+rVV10 elastic constants in VASP, 6 runs (96 to 104 atoms): 626 to 1,250 s each on 16 vCPUs (AMD EPYC, Intel Xeon).", "HSE06 levels in VASP, 4 runs (96 to 101 atoms): 119 to 196 s each on 16 vCPUs (AMD EPYC, Intel Xeon).", "r²SCAN optical spectrum in VASP, 4 runs (96 to 101 atoms): 358 to 611 s each on 16 vCPUs (AMD EPYC, Intel Xeon)."]}